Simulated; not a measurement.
{"formula": "CdIn2O4", "space_group": "Fd-3m", "property": "an insulator's quasiparticle gap, as photoemission measures it", "method": {"name": "a repeat of G₀W₀, starting from the crystal as relaxed in r²SCAN", "program": "VASP 6.6.1", "settings": {"start": "r²SCAN"}, "as_run": ["G₀W₀ was repeated only on a coarser k-mesh and with the smaller bases, with no estimate of the repeat's own error. The corrections for finer meshes and for the largest basis are our DFT code's in both results, and are unchecked."], "by_quantity": ["band gap, least direct gap: G₀W₀ from r²SCAN"], "the_first_calculation_in_general": "One step of many-body perturbation theory corrects a starting functional's band edges for screened exchange and correlation. Excitons, phonons and spin–orbit coupling, which usually lower absorption edges, are left out. Started from r²SCAN it averaged 0.1 eV above 24 simple solids' measured gaps, and started from HSE06 0.3, scattering by 0.2. From r²SCAN, shallow filled d levels left gaps too narrow, by 1.4 eV in CuCl and 0.5 in ZnO, probably partly because our basis is incomplete. Our DFT code calculates the quasiparticle levels. Our own scripts extrapolate them in plane waves and k-points, interpolate the corrections onto the crystal's denser bands, and for heavy atoms may estimate spin–orbit coupling from its effect in r²SCAN.", "caveats": ["It is calculated as a normal spinel, with all the Cd on the tetrahedral sites. Real samples can be partly inverted."]}, "caution": "Some of these results are doubtful; see the notes after them.", "structure": {"origin_choice": 2, "cell": {"a": 9.201}, "sites": [["Cd", "8a", 0.125, 0.125, 0.125], ["In", "16d", 0.5, 0.5, 0.5], ["O", "32e", 0.2631, 0.2631, 0.2631]], "relaxed_in": "r²SCAN", "starting_structure": "a measured one from the Crystallography Open Database"}, "values": {"band_gap_by_G₀W₀_from_r²SCAN_in_eV": 2.77, "least_direct_gap_by_G₀W₀_from_r²SCAN_in_eV": 2.84, "excess_of_the_least_direct_gap_over_the_band_gap_by_G₀W₀_from_r²SCAN_in_eV": 0.07}, "notes_on_the_results": {"notes": ["VASP repeated G₀W₀ from r²SCAN on the ground state's structure, with its own PAW files, on 16 k-points. A band edge lies off that mesh, so the two codes are taken to differ there as they do on it. VASP also repeated the runs that extrapolate the basis, up to a cutoff of 165 eV in the screening, on a coarse mesh. The corrections for finer meshes and higher cutoffs are our DFT code's.", "Band gap by G₀W₀: 2.77 eV with VASP's runs in place of those of our DFT code, against 2.74 from our DFT code alone. The least direct gap is 2.84 eV, against 2.81.", "G₀W₀ was repeated only on a coarser k-mesh and with the smaller bases, with no estimate of the repeat's own error. The corrections for finer meshes and for the largest basis are our DFT code's in both results, and are unchecked."]}, "run_times": {"this_calculation": ["VASP, G₀W₀@r²SCAN quasiparticle energies with their ground state, 4 runs (14 atoms): from 3.3 min (4 k-points, 528 bands, 100 eV screening cutoff) to 7.8 min (16 k-points, 528 bands, 100 eV screening cutoff) on 16 vCPUs, summing to 22 min."]}}